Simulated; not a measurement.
{"formula": "Mg2SnGeP4", "space_group": "I-4", "property": "point defect", "of": {"defect": "Ge vacancy"}, "method": {"name": "r²SCAN supercell at one k-point, searched from several starting structures in PBEsol, corrected for its size, and set against HSE06's band edges", "program": "VASP 6.6.1, with our DFT code for the band edges and the permittivity, and pydefect 0.10.1 for the correction", "known_error": "This sort of defect wasn't checked systematically, but donors' levels deeper than 0.1 eV were 0.4 eV from measured ones on average, and anion vacancies' 0.6 eV; formation energies were 0.5 eV off for Schottky and Frenkel pairs, nearly all in halides, and a like calculation of neutral oxygen vacancies was 0.8 eV off."}, "notes": ["Charges from +4 to −4 were calculated, in a supercell of 48 atoms whose images lie 10.8 Å apart. There, at one mean-value k-point, away from Γ, VASP relaxed 57 defect structures with PBEsol, and then, with r²SCAN, the best at each charge that the defect held. A relaxation stops, often at its first step in the second functional, once it is predicted to gain under 4 meV more in the first or 8 meV in the second, and that gain is counted. One that runs out of steps may have up to 50 meV left. The size correction (after Kumagai and Oba) uses a static permittivity of 10.5 to 11.1 by axis.", "At a charge of −2 or above, the vacancy's holes can bond the anions around it in many ways. So further starting structures brought those anions together, or moved one towards the empty site. The most promising new structures, if any, were also relaxed in r²SCAN, and count where it finds them clearly lower. A still lower one isn't ruled out.", "The remaining notes are on the crystal's structure and ground state.", "The gap in r²SCAN is typically 20 to 30% too narrow, by our tests."], "caution": "Some of these results are doubtful; see the notes after them.", "values": {"host_band_gap_eV": 2.27, "stable_charges": [2, 1, 0, -2], "transition_levels": [{"charges": "+2/+1", "above_valence_band_eV": 0.44, "below_conduction_band_eV": 1.83}, {"charges": "+1/0", "above_valence_band_eV": 0.54, "below_conduction_band_eV": 1.74}, {"charges": "0/-2", "above_valence_band_eV": 1.79, "below_conduction_band_eV": 0.48}], "formation_energy_with_fermi_level_at_valence_band_top_eV": {"+3": 1.3, "+2": 0.96, "+1": 1.4, "0": 1.94, "-1": 3.95, "-2": 5.53, "-3": 8.18, "-4": 10.98}, "formation_energy_with_fermi_level_in_mid_gap_eV": 1.94, "growth_for_these_energies": {"favours_the_defect": "most", "chemical_potentials_from_elements_at_0_K_eV": {"Ge": 0.0}, "in_equilibrium_with": ["the phases into which the crystal would decompose, in its place", "elemental Ge"]}, "unpaired_electrons": {"+2": 0, "+1": 1, "0": 0, "-2": 0}, "capture_of_a_carrier": {"charge_before": -2, "captures": "hole", "zero_phonon_line_eV": 1.58, "relaxation_energy_eV": 0.63, "mean_phonon_energy_meV": null, "huang_rhys_factor": null, "classical_barrier_to_nonradiative_capture_eV": null, "emission_peak_if_radiative_eV": 0.95, "emission_width_at_300_K_eV": 0.43}}, "structure": {"cell": {"a": 5.827, "c": 11.085}, "sites": [["Mg", "2a", 0, 0, 0], ["Mg", "2c", 0, 0.5, 0.25], ["Sn", "2b", 0, 0, 0.5], ["Ge", "2d", 0, 0.5, 0.75], ["P", "8g", 0.2329, 0.2652, 0.6309]], "relaxed_in": "r²SCAN", "starting_structure": "a calculated one from the Open Quantum Materials Database"}, "ground_state": {"method": "r²SCAN", "program": "our DFT code", "energy_above_hull_meV_per_atom": 7, "magnetic_order": "none"}, "notes_on_the_results": {"notes": ["Aligned by the mean electrostatic potential, HSE06's valence-band top lies 0.28 eV below r²SCAN's, and its conduction-band bottom 0.11 eV above r²SCAN's, whose gap is 1.89 eV with the supercell's settings. These values leave out spin–orbit coupling, which hardly changes the ground state's gap. Unless it is said below, a deep level stays put while those edges move, so its depth changes by that edge's shift.", "The level (0/−2) takes more than one electron at once (negative U), and there the charge −1 lies 0.21 eV higher.", "At a charge of −2, one P atom nearby moves 1.7 Å towards the site, and then has 2 P at 2.19 Å, while one other P atom moves 1.6 Å towards the site, and 4 atoms have between them formed 3 P–P bonds of 2.20 Å. At a charge of 0, one P atom nearby moves 2.4 Å, into the empty site, and then has 3 P at 2.22 to 2.25 Å. At a charge of +1, with one unpaired electron and 53% of the atoms' spin on one Sn and one P, one P atom nearby moves 2.3 Å, into the empty site, and then has 3 P at 2.22 Å. At a charge of +2, one P atom nearby moves 2.3 Å, into the empty site, and then has 3 P at 2.22 Å.", "These energies put the crystal 7 meV per atom above its competing phases of other formulas, which is within the functional's error, so it is taken as level with them, which narrows the chemical potentials' range or fixes them.", "At a charge of −2 the defect can capture a hole from the valence-band top, which frees 1.58 eV. The atoms then rearrange, by 21.7 amu^½ Å in mass-weighted distance, and give 0.63 eV to phonons, so the emission peaks at 0.95 eV. Of that relaxation, 0.07 eV is the correction for the cell's size, mostly for the ions' polarisation beyond it. The motion and its forces are only those within the cell. An atom moves by 1.5 Å or more, so that distance is too long if a like site lies nearer. By the forces that set off that motion, the phonons' mean energy is 12 meV, and so the Huang–Rhys factor is 54. That makes the band 0.20 eV wide at half its height in the cold, and 0.43 eV at 300 K. The two states' parabolas cross 0.36 eV up, which is the classical barrier to capture without light. Any error in HSE06's gap passes into these energies. This capture is at the level (−1/−2), 1.58 eV above the valence-band top and 0.69 eV below the conduction-band bottom. That isn't among the levels above, since the state at a charge of −1 misses being stable by 0.21 eV where it comes nearest. In that state, with one unpaired electron and 65% of the atoms' spin on one Sn, one Ge, two P and one Mg, one P atom nearby moves 2.4 Å, into the empty site, and then has 3 P at 2.22 to 2.25 Å. One pair of parabolas doesn't describe so long a move, so the phonons' energy, the Huang–Rhys factor and the barrier can't be trusted. In our tests in GaN, this method's emission peaks were 0.15 to 0.9 eV too low.", "With the Fermi level at the valence-band top, the formation energy is 2.04 eV at a charge of +4. By these runs that charge is never stable, and in a larger cell the defect may not keep it.", "At a charge of −3 and −4, where it isn't stable, the last carriers may be the band's own, which only so small a cell holds near the defect. The size correction reaches 2.5 eV, so the energy at a charge of −3 and −4 is less sure. The charge +1 is stable by only 0.05 eV, which is within this method's error, so it may not be stable at all. At a charge of 0, +1 and +2 it has in effect become P on Ge's site beside a vacancy of P. No barrier to that change was calculated, so a plain vacancy may persist, with other levels. Only the nearest neighbours are listed, so longer bonds may be left out."]}, "run_times": {"this_property": ["Our DFT code, r²SCAN single point (8 atoms, 4×4×4 k-mesh): 5 s on 4 vCPUs (Intel Xeon 6975P-C).", "Our DFT code, HSE06 single point with band energies (8 atoms, 4×4×4 k-mesh, bands at 2 k-points): 51 s on 16 vCPUs (AMD EPYC).", "Our DFT code, r²SCAN single point with band energies (8 atoms, 5×5×5 k-mesh, bands at 4 k-points): 8 s on 4 vCPUs (AMD EPYC).", "Our DFT code, r²SCAN DFPT Γ-point phonons, permittivity and Born charges with their ground state (8 atoms, 75 k-points, 7×7×7 k-mesh for the density and further k-points of its own for the field's response): 69 s on 4 vCPUs (AMD EPYC 9R45).", "pydefect, finite-size charge corrections, 58 runs: 1 to 4 s each on 4 vCPUs, summing to 2.2 min.", "Its runs, timed or not, include those on the perfect crystal, and any on an element, but not those behind its hull of competing phases."]}}